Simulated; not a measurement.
{"material": "Fm-3m Ir(111) on Fm-3m Ni(111)", "family": "joints between two conductors", "design": {"substrate": "Ni", "film": "Ir", "fit": 1}, "method": "One abrupt interface between two stoichiometric slabs in vacuum, at 0 K, with the film strained to the substrate. Indices are on the axes of each space group's standard setting. Each crystal was relaxed beforehand in r²SCAN+rVV10 in VASP. The learned potential PET-MAD ranked its faces and endings, and with D3 chose the arrangement, and but for magnetic metals and some other magnets set the film's thinning and inner displacements and each slab's far face, which DFT holds as they are. r²SCAN+rVV10 in our DFT code (PAW, 480 eV, dipole correction) relaxed up to 6 Å on each side of the interface, and the same atoms of each slab alone, for up to three pairs of endings. The values are those of the pair with the highest work of separation less the cost of its two cuts, which is the potential's less what the bare slabs gain in DFT.", "check_against_measurements": {"summary": "The works were compared with published values for 30 pairs. The 6 pairs of solid elements, whose values rest on estimated surface energies, were 0.27 J/m² off (root mean square), but the 24 of a metal on a carbide, nitride or boride, mostly measured as liquid drops and then raised by 28% (the median by which the solid metals' calculated surface energies exceed their liquids' measured surface tensions), were 1.3 J/m² too high on average, and their differences hardly beat predicting none (1.15 against 1.26 J/m²). The work functions of 41 faces, nearly all of elements, were 0.31 eV off, and 0.11 eV too low on average. Works between other compounds, and the distance, are unchecked. About a fifth of the library was added after this comparison: most of its magnets, ordered alloys and semimetals, every crystal of over 24 atoms, and those with Pr, Nd or a noble gas.", "properties": {"work of separation": {"bar": "missed, with an error in a change of 1.18 J/m², against a bar of 0.45 and 1.44 for predicting no change", "least_change_taken_as_resolved": "1.45 J/m²"}, "contact potential": {"bar": "missed, with an error in a change of 0.41 eV, against a bar of 0.30 and 0.82 for predicting no change", "least_change_taken_as_resolved": "0.45 eV"}}}, "warnings": ["Nothing tests how far the two crystals would react in time, or whether this interface could be grown. Other faces, endings or oxygen contents can give very different values."], "substrate": {"formula": "Ni", "space_group": "Fm-3m", "lattice_lengths_A": [3.469, 3.469, 3.469], "face": "(111)", "cells_in_the_ending": 1, "outer_planes_before_relaxing": "Ni, Ni at 2.0 Å", "bare_work_function_eV": 4.98}, "film": {"formula": "Ir", "space_group": "Fm-3m", "lattice_lengths_A": [3.833, 3.833, 3.833], "face": "(111)", "cells_in_the_ending": 1, "outer_planes_before_relaxing": "Ir, Ir at 2.2 Å", "note": "The lattice lengths are the unstrained crystal's, and the bare levels the strained film's.", "bare_work_function_eV": 5.53}, "fit": "3 cells of Ir(111) on 4 of Ni(111), with [11-2] along [10-1], in 20.8 Å² and 42 atoms; the film is strained by +4.5% and +4.5% in the plane and −2.0% along its normal", "values": {"work_of_separation_J_per_m2": 4.87, "shortest_distance_across_A": 2.37, "contact_potential_eV": 0.55}, "standard_errors": {}, "definitions": {"work_of_separation_J_per_m2": "The energy to part the interface into two relaxed slabs, with the film still strained.", "shortest_distance_across_A": "The shortest distance between an atom of the substrate and one of the film.", "contact_potential_eV": "The film's work function less the substrate's, on the bare faces that join."}, "search": ["the learned potential PET-MAD, with D3's dispersion, relaxed 32 placings, and has a work of separation of 5.20 J/m² for this one", "in the search, ferromagnetic Ni kept its bulk's structure throughout"], "other_endings": [], "bonding": "shortest distance across 2.37 Å (Ir–Ni, the film's atom first); contacts within 1.17 times their covalent radii and 0.7 Å of both atoms' shortest: Ir–Ni 33.6 per nm² at 2.37–2.57 Å", "structure": {"cell_A": [[4.906, 0.0, 0.0], [-2.453, 4.249, 0.0], [0.0, 0.0, 36.0]], "symbols": "Ni Ni Ni Ni Ni Ni Ni Ni Ni Ni Ni Ni Ni Ni Ni Ni Ni Ni Ni Ni Ni Ni Ni Ni Ir Ir Ir Ir Ir Ir Ir Ir Ir Ir Ir Ir Ir Ir Ir Ir Ir Ir", "substrate_atoms": 24, "positions_from_the_learned_potential_A": [[1.23, 0.71, 6.52], [0.0, 1.42, 8.53], [0.0, 0.0, 10.53], [1.23, 0.71, 12.53], [-0.0, 1.42, 14.54], [0.0, 0.0, 16.54], [-0.0, 2.83, 6.52], [-1.23, 3.54, 8.53], [-1.23, 2.12, 10.53], [-0.0, 2.83, 12.53], [-1.23, 3.54, 14.54], [-1.23, 2.12, 16.54], [3.68, 0.71, 6.52], [2.45, 1.42, 8.53], [2.45, -0.0, 10.53], [3.68, 0.71, 12.53], [2.45, 1.42, 14.54], [2.45, -0.0, 16.54], [2.45, 2.83, 6.52], [1.23, 3.54, 8.53], [1.23, 2.12, 10.53], [2.45, 2.83, 12.53], [1.23, 3.54, 14.54], [1.23, 2.12, 16.54], [3.28, 0.0, 29.48], [1.64, 2.84, 27.38], [0.01, 0.0, 25.22], [3.29, 0.0, 23.02], [1.62, 2.8, 20.85], [0.01, 0.0, 18.82], [0.82, 1.42, 29.48], [1.64, 0.0, 27.38], [2.46, 1.42, 25.22], [0.82, 1.41, 23.02], [1.69, 0.0, 20.86], [2.46, 1.42, 18.67], [-1.63, 2.84, 29.48], [-0.81, 1.42, 27.38], [0.01, 2.84, 25.22], [-1.63, 2.85, 23.02], [-0.83, 1.45, 20.85], [0.01, 2.83, 18.67]], "relaxed_positions_A": [[1.23, 0.71, 6.52], [0.0, 1.42, 8.53], [0.0, 0.0, 10.53], [1.22, 0.71, 12.53], [-0.0, 1.43, 14.52], [-0.0, -0.0, 16.42], [0.0, 2.83, 6.52], [-1.23, 3.54, 8.53], [-1.23, 2.12, 10.53], [-0.0, 2.83, 12.52], [-1.22, 3.54, 14.52], [-1.23, 2.13, 16.57], [3.68, 0.71, 6.52], [2.45, 1.42, 8.53], [2.45, 0.0, 10.53], [3.67, 0.71, 12.53], [2.45, 1.42, 14.55], [2.46, 0.0, 16.57], [2.45, 2.83, 6.52], [1.23, 3.54, 8.53], [1.23, 2.12, 10.53], [2.45, 2.83, 12.54], [1.21, 3.54, 14.52], [1.22, 2.12, 16.58], [3.28, 0.0, 29.46], [1.65, 2.84, 27.36], [0.01, 0.01, 25.2], [3.28, 0.0, 23.03], [1.63, 2.82, 20.86], [0.01, 0.01, 18.79], [0.83, 1.42, 29.46], [1.65, 0.01, 27.36], [2.46, 1.42, 25.2], [0.83, 1.42, 23.03], [1.67, -0.0, 20.86], [2.46, 1.41, 18.71], [-1.63, 2.84, 29.46], [-0.81, 1.42, 27.36], [0.01, 2.84, 25.2], [-1.63, 2.84, 23.03], [-0.83, 1.44, 20.86], [-0.0, 2.84, 18.71]], "largest_force_eV_per_A": 0.03}, "run_times": ["structure search with the learned potential PET-MAD and D3 (42 atoms): 99 s on 16 vCPUs (AMD EPYC).", "r²SCAN+rVV10 relaxation of a slab in our DFT code, 3 runs (18 to 42 atoms): 28 to 547 s each on 16 vCPUs (AMD EPYC, Intel Xeon).", "r²SCAN+rVV10 single point of a slab in our DFT code, 3 runs (18 to 42 atoms): 25 to 321 s each on 16 vCPUs (AMD EPYC)."]}